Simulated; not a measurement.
{"step": "CH3NH* → CH2NH* + H*", "face": "ε-TaN(10-11)", "about": "Part of a network of reactions for the thermal atomic layer deposition of TaN on itself. The slab was cut from the crystal at rev-vdW-DF2's lattice (a = 5.210, c = 2.913 Å), and is 9.2 Å thick, with its lowest 58% of atoms held and N outermost. In rev-vdW-DF2 it had the lowest surface energy of 12 endings with the film's own formula, of 4 low-index faces that aren't polar, each in its smallest cell. In rev-vdW-DF2's tests of this slab with Cl, CO and an adatom, a finer k-mesh than the energies' moved an energy of adsorption by up to 0.02 eV (0.7%), a wider cell (where the site was the same) by 0.006 eV (0.3%), and more held layers by 0.03 eV (1.1%), where the percentages are of those energies' mean size. Vibrations are taken on a rigid slab, so by the reduced mass the stretch of a bond to one of its N, other than H's, can be a quarter or more too low. The film is taken to be this form of the crystal, though it may grow in another, or be amorphous.", "method": "Plane-wave PAW DFT in our DFT code. rev-vdW-DF2 made the structures and vibrations, from starts that learned potentials proposed, and r²SCAN+rVV10, optB88-vdW and RPBE are single points on those structures. optB88-vdW is close kin to rev-vdW-DF2, so their agreement shows little, and RPBE has no dispersion, so it binds large fragments too weakly. A star marks what is adsorbed. Each fragment is alone in its cell on a clean face, where a film that grows is crowded and rough. Energies are electronic, with no zero-point energy unless they say so. The slab is Ta48N48, with its lowest 56 atoms held, in a cell of 1.12 nm² by 25 Å, with a dipole correction. Its k-mesh is 2×2 shifted for structures and 3×3 shifted for energies, which are extrapolated from a Gaussian smearing of 0.2 eV. Each energy had a search for lower electronic states. rev-vdW-DF2's also tested for a magnet, and the other methods have spin only where it found one. Wavenumbers are with the slab held still, so by the reduced mass the stretch of a bond to one of its atoms is too low, by up to about half where that atom is much the lighter. Reactants and products are each at their lowest found, and apart, from runs that aren't among those timed here. Atoms count as bonded within 1.22 times the sum of their covalent radii plus 0.1 Å, and hollows of different stacking aren't told apart.", "search": "The learned potential PET-MAD began 18 scans and 40 guesses with the bonds half made, and refined the lowest, which it also tried at 24 other places. Another learned potential climbed from 32 copies of the lowest tops. DFT tried 2 of the lowest paths, and a lower one may exist. Moves between sites and conformers are taken to be faster than the step. One calculator jumped between all these structures, which is the likely cause of any warning on its trajectory's energy.", "known_errors": ["Against 15 barriers of small molecules on Ru, Rh, Ir and NiAl, derived from measurements (three are those of functionals that match molecular beams, one of them RPBE), the mean absolute error was 0.41 eV (46% of the mean size) in rev-vdW-DF2, 0.50 (55%) in r²SCAN+rVV10, 0.35 (39%) in optB88-vdW and 0.16 (18%) in RPBE. On average rev-vdW-DF2 put the 7 from the gas 0.56 eV (77%) too low, the 5 splittings on the surface 0.29 eV (31%) too low and the 3 recombinations 0.28 eV (22%) too high. In rev-vdW-DF2, 29 differences between them of over 0.2 eV (0.87 on average) were 58% off, and 86% had the right sign. So rev-vdW-DF2 missed our pass mark (0.2 eV and 25%, with differences under 50% off and 85% right in sign). RPBE met it. Trends between faces are barely tested. No measured case had a halogen, a precursor or a large ligand, or was on Mo or a silicide.", "A random 162 steps were searched again on PET-MAD alone, about three times as hard and from another seed. In rev-vdW-DF2 its top was over 0.1 eV lower (about 14% of a typical barrier) in 24, and that much higher in 11. Only 10 of the lower ones were converged saddles that lead to the products, and those were at most 0.5 eV lower.", "As a test of the program alone, VASP made r²SCAN+rVV10 single points on the same structures for 1099 steps of smaller fragments without spin. Its barriers differed from our DFT code's by a mean 0.004 eV (0.6% of their mean size), and by at most 0.03."], "outcome": "The top is a saddle that was converged on DFT's forces, with a negative curvature along its mode. DFT relaxations from its two sides gave the structures before and after it. Those could stop at 0.05 eV/Å, so either may be a shelf and no true minimum.", "top_above_the_reactants_eV": {"rev-vdW-DF2": 0.95, "r²SCAN+rVV10": 0.99, "optB88-vdW": 1.02, "RPBE": 1.13, "range": "0.18 eV, 18% of their mean size (0.07 eV without RPBE)"}, "reaction_energy_eV": {"rev-vdW-DF2": -0.88, "r²SCAN+rVV10": -0.98, "optB88-vdW": -0.81, "RPBE": -0.58, "range": "0.40 eV, 49% of their mean size (0.17 eV without RPBE)", "signs": "agree"}, "rates": {"about": "By transition-state theory, at kT/h over the highest in free energy of the top and the two sides, with no tunnelling, diffusion or count of equivalent paths. Where two fragments meet, a constant is per site, and is to be multiplied by both coverages. The adsorbate's atoms vibrate harmonically on a rigid slab, with imaginary modes and those under 50 cm⁻¹ raised to that, which understates the entropy of what is loosely bound.", "°C": [200, 300, 400], "forward": {"rev-vdW-DF2_zero_point_change_to_the_top_eV": -0.14, "rev-vdW-DF2_prefactor_over_the_top_at_300_°C_per_s": "1.8e+12", "log10_rate_constant_per_s": {"rev-vdW-DF2": [3.6, 5.2, 6.2], "r²SCAN+rVV10": [3.2, 4.8, 5.9], "optB88-vdW": [2.9, 4.5, 5.7], "RPBE": [1.8, 3.6, 4.9], "range": [1.8, 1.6, 1.3], "range_without_RPBE": [0.7, 0.7, 0.5]}}, "backward": {"rev-vdW-DF2_zero_point_change_to_the_top_eV": -0.02, "rev-vdW-DF2_prefactor_over_the_top_at_300_°C_per_s": "1.6e+13", "log10_rate_constant_per_s": {"rev-vdW-DF2": [-6.2, -2.7, -0.3], "r²SCAN+rVV10": [-7.7, -4.0, -1.4], "optB88-vdW": [-6.1, -2.7, -0.3], "RPBE": [-4.9, -1.7, 0.6], "range": [2.8, 2.3, 2.0], "range_without_RPBE": [1.6, 1.3, 1.1]}}}, "in_rev-vdW-DF2": {"apart": {"CH3NH*": "N to 2 Ta", "CH2NH*": "C to 2 Ta; N to 2 Ta", "H*": "H to 2 Ta"}, "along_the_path": {"before": {"eV_against_the_top_on_the_structures_mesh": -0.95, "parting_C1–H2_Å": 1.1, "bonded": "N to 2 Ta"}, "top": {"eV_against_the_top_on_the_structures_mesh": 0.0, "parting_C1–H2_Å": 1.57, "bonded": "C to 1 Ta; H to 2 Ta; N to 2 Ta"}, "after": {"eV_against_the_top_on_the_structures_mesh": -0.53, "parting_C1–H2_Å": 2.29, "bonded": "C to 1 Ta; H to 2 Ta; N to 2 Ta"}}, "at_the_top": {"bonds_to_the_slab_Å": {"C1–Ta(s)": [2.43], "H2–Ta(s)": [1.89, 2.12], "N5–Ta(s)": [2.22, 2.27]}, "own_bonds_Å": {"C1–H3": 1.1, "C1–H4": 1.1, "C1–N5": 1.42, "N5–H6": 1.02}, "bader_charge_e": -0.81, "bader_charges_e": {"C1": 0.2, "H2": -0.27, "H3": 0.04, "H4": 0.04, "N5": -1.21, "H6": 0.39}, "work_function_eV": {"clean": 4.28, "with_it": 3.94}, "d_band_centre_of_the_bonded_atoms_when_clean_eV": 0.94, "largest_move_of_a_slab_atom_Å": 0.18, "wavenumbers_cm-1": "900i 163 220 272 357 466 694 733 955 1035 1101 1124 1248 1441 1630 2959 3038 3375", "structure_Å": "C1 0.00 0.00 1.63; H2 1.02 -0.10 0.45; H3 0.09 0.74 2.44; H4 0.41 -0.98 1.91; N5 -1.21 0.01 0.90; H6 -1.95 0.59 1.32; Ta(s) 0.04 1.24 -0.46; Ta(s) 1.36 -1.29 -1.27; Ta(s) -2.12 -1.25 -0.75"}}, "run_times": ["a search for a fragment's poses with the learned potential PET-MAD (102 atoms): 276 s on 16 vCPUs (AMD EPYC).", "a search for a step's saddles with the learned potential PET-MAD (102 atoms): 1,918 s on 16 vCPUs (Intel Xeon).", "rev-vdW-DF2 search for a saddle and its ends in our DFT code, with the learned potential PET-MAD choosing the steps (102 atoms): 1,488 s on 16 vCPUs (Intel Xeon).", "rev-vdW-DF2 relaxation of a slab in our DFT code (96 atoms): 72 s on 16 vCPUs (AMD EPYC).", "rev-vdW-DF2 single point on a slab in our DFT code, with a search for lower electronic states, 3 runs (96 to 102 atoms): 51 to 1,047 s each on 16 vCPUs (Intel Xeon).", "r²SCAN+rVV10 single point on a slab in our DFT code, with a search for lower electronic states, 2 runs (96 to 102 atoms): 281 to 514 s each on 16 vCPUs (AMD EPYC, Intel Xeon).", "optB88-vdW single point on a slab in our DFT code, with a search for lower electronic states, 2 runs (96 to 102 atoms): 78 to 94 s each on 16 vCPUs (AMD EPYC).", "RPBE single point on a slab in our DFT code, with a search for lower electronic states, 2 runs (96 to 102 atoms): 89 to 153 s each on 16 vCPUs (AMD EPYC, Intel Xeon).", "searches for saddles and their ends with a learned potential, and not DFT (102 atoms): 20 s on one shared H100.", "rev-vdW-DF2 force constants of an adsorbate by finite differences in our DFT code (102 atoms): 1,509 s on 16 vCPUs (Intel Xeon)."]}